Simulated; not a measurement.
{"formula": "ZnAl2GeN4", "space_group": "I-42m", "property": "band gap's change with temperature", "method": {"name": "the non-adiabatic theory of Allen, Heine and Cardona, with r²SCAN's electrons and harmonic phonons from displaced atoms in a supercell, and a learned potential's thermal expansion", "program": "VASP 6.6.1, with our DFT code for the Born charges, the electronic permittivity and the expansion's effect on the gap; UPET 0.3.1 for the learned potentials; phonopy 4.13.0 to test the phonons; and our own scripts for the force constants, the longest polar waves, Fröhlich's estimate and the expansion", "known_error": "In our tests on tetrahedral group IV, III–V and II–VI semiconductors, 12 slopes near 300 K were typically 12% off measurement, mostly too gentle, and 15 zero-point shifts 40% off (most against the values in Miglio et al., arXiv:2011.12765), mostly too large in size, but other crystals may err far more: in LiH the method missed nearly all of the gap's measured fall from 0 to 300 K."}, "notes": ["Each shift, and each change of the cell, is from the static crystal, whose atoms are at rest. A band edge's shift is positive upward in energy. The edges' wave vectors are the ground state's, and a real or warm crystal may order its valleys otherwise. Excitons, spin–orbit coupling and the phonons' anharmonicity are left out.", "The thermal expansion is by the quasi-harmonic approximation to first order, in the learned potential PET-OMAD, on a structure that the potential relaxed and DFT didn't. Its strains are put on the cell that is given, and DFT gives their effect on the gap.", "Such potentials' expansions are typically 10 to 20% off measurement, and sometimes far more, and they often err on which axis expands more.", "The phonons were calculated in one supercell, of 64 atoms and with one wave vector for its electrons, and interpolated to a mesh of 18×18×18, with a correction for longer polar waves.", "A broadening of the levels by 20 meV leaves the polar phonons' part of the slope unsure by about 20%, and usually too steep.", "The interpolation has the atoms' dipoles but not their quadrupoles, which overstates the piezoelectric coupling to sound, and can steepen the gap's fall by a few hundredths of a meV/K.", "Fröhlich's binding, αħω, is what the field of the polar phonons alone would give a carrier at its band edge, and is only for comparison. Its mass is the square of the mean of √m over directions and over the edge's bands, a polar phonon's energy from the edge.", "The gap at 300 K is the ground state's gap plus the shift, so it has that gap's error.", "The remaining notes are on the crystal's structure and ground state.", "The gap in r²SCAN is typically 20 to 30% too narrow, by our tests."], "structure": {"cell": {"a": 4.462, "c": 8.725}, "sites": [["Zn", "2a", 0, 0, 0], ["Al", "4d", 0, 0.5, 0.25], ["Ge", "2b", 0, 0, 0.5], ["N", "8i", 0.2334, 0.2334, 0.3693]], "relaxed_in": "r²SCAN", "starting_structure": "a calculated one from the Alexandria database"}, "values": {"slope_at_300_K_meV_per_K": -0.45, "zero_point_shift_meV": -338, "shift_at_300_K_meV": -403, "change_from_0_to_300_K_meV": -65, "band_gap_at_300_K_in_r²SCAN_eV": 2.97, "by_vibrations_at_a_fixed_lattice": {"slope_at_300_K_meV_per_K": -0.37, "zero_point_shift_meV": -282, "shift_at_300_K_meV": -338}, "by_thermal_expansion": {"slope_at_300_K_meV_per_K": -0.08, "zero_point_shift_meV": -56, "shift_at_300_K_meV": -65}, "valence_edge_at_a_fixed_lattice": {"at": "Γ", "slope_at_300_K_meV_per_K": 0.2, "zero_point_shift_meV": 161, "shift_at_300_K_meV": 191}, "conduction_edge_at_a_fixed_lattice": {"at": "Γ", "slope_at_300_K_meV_per_K": -0.17, "zero_point_shift_meV": -121, "shift_at_300_K_meV": -146}, "frohlich_coupling": {"hole": 1.3, "electron": 0.58}, "frohlich_binding_meV": {"hole": 127, "electron": 57}, "frohlich_mass_m_e": {"hole": 1.4, "electron": 0.28}, "mean_electronic_permittivity": 4.9, "mean_static_permittivity": 8.8, "mean_polar_phonon_meV": 99, "mean_phonon_meV": 59, "rms_displacement_along_one_axis_pm": {"N": {"0 K": 4.8, "300 K": 6.0}, "Al": {"0 K": 4.2, "300 K": 5.6}, "Zn": {"0 K": 3.9, "300 K": 6.5}, "Ge": {"0 K": 3.2, "300 K": 5.2}}, "volume_change_in_a_learned_potential_percent": {"0 K": 0.79, "300 K": 0.93}, "axes_change_at_300_K_in_a_learned_potential_percent": {"a": 0.37, "c": 0.19}}, "ground_state": {"method": "r²SCAN", "program": "our DFT code", "energy_above_hull_meV_per_atom": 9, "band_gap_eV": 3.37, "magnetic_order": "none"}, "notes_on_the_results": {"notes": ["A second learned potential, PET-MAD, gives its own expansion, likewise of a structure that it relaxed, which moves the gap by −53 meV at 0 K and −62 meV at 300 K, with a slope of −0.074 meV/K.", "Halving that mesh moves the shifts at 0 and 300 K by 10 and 6 meV, and the slope by 0.02 meV/K.", "In VASP's runs for the vibrations, the gap between the wave vectors of the ground state's edges is 3.38 eV before any shift."]}, "run_times": {"this_property": ["Our DFT code, r²SCAN single point, 8 runs (8 atoms): from 5 s (5×5×5 k-mesh) to 10 s (432 k-points) on 4 vCPUs (AMD EPYC), summing to 65 s.", "Our DFT code, r²SCAN DFPT permittivity and Born charges with their ground state (8 atoms, 5×5×5 k-mesh, further k-points of its own for the field's response): 11 s on 4 vCPUs (Intel Xeon Platinum 8375C).", "The learned potential PET-OMAD, relaxation, and quasi-harmonic phonons in supercells (8-atom unit cell): 2.1 min on 4 vCPUs (AMD EPYC).", "Our DFT code, r²SCAN single point with band energies, 7 runs (8 atoms, 5×5×5 k-mesh, bands at 39 k-points): 6 to 9 s each on 4 vCPUs (AMD EPYC), summing to 50 s.", "The learned potential PET-MAD, relaxation, and quasi-harmonic phonons in supercells (8-atom unit cell): 2.8 min on 4 vCPUs (AMD EPYC)."]}}